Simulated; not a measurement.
{"series": "The ions of Hf(NMe2)X2, in the gas", "what_changes": "the ligand X", "about": "These values are gathered from the members' own records, and the series may have further members that aren't given here. A pair of members is compared in the methods that have both. The methods disagree on it if two put it in opposite orders, each by more than any stated margin, and it's otherwise too close to tell if one is within that margin. Signs are counted likewise. A percentage is null where the mean size is within the margin. Agreement between methods doesn't show that they're right.", "quantities": [{"quantity": "the vertical ionisation energy, in eV", "methods_and_checks": ["Single points in PySCF, in a triple-zeta basis with diffuse functions (quadruple zeta for CCSD(T)), on ωB97X-D3(BJ) structures, with a shared spin–orbit shift and, unless the value is vertical, zero-point energy. A member may never have been made. The check that follows covers only the members that are marked as within it. On 24 measured vertical ionisation energies of transition metals' compounds (d⁰ and d¹⁰ halides and oxides, metallocenes and two carbonyls), ωB97M-V is off by a mean of 0.22 eV (2.3%), which passes the limit of 5% that was set beforehand, as do its trends."], "members": [{"member": "HfF2(NMe2) (X = F)", "ωB97M-V": 7.04, "PBE0-D3(BJ)": 7.1, "r²SCAN-D4": 7.14, "B2GP-PLYP-D3(BJ)": 7.02, "CCSD(T)": 7.01}, {"member": "HfCl2(NMe2) (X = Cl)", "ωB97M-V": 6.99, "PBE0-D3(BJ)": 7.01, "r²SCAN-D4": 7.06, "B2GP-PLYP-D3(BJ)": 6.93, "CCSD(T)": 6.96}, {"member": "Hf(NH2)2(NMe2) (X = NH2, amido)", "ωB97M-V": 5.72, "PBE0-D3(BJ)": 5.76, "r²SCAN-D4": 5.82, "B2GP-PLYP-D3(BJ)": 5.68, "CCSD(T)": 5.73}, {"member": "Hf(NMe2)(OH)2 (X = OH, hydroxo)", "ωB97M-V": 6.12, "PBE0-D3(BJ)": 6.18, "r²SCAN-D4": 6.24, "B2GP-PLYP-D3(BJ)": 6.1, "CCSD(T)": 6.12}], "agreement": {"margin": 0.05, "all methods": {"on_each_member's_sign": {"agree": 4, "disagree": 0}, "on_each_pair's_order": {"agree": 5, "disagree": 0, "too_close_to_tell": 1}}, "PBE0-D3(BJ) against ωB97M-V": {"on_each_member's_sign": {"agree": 4, "disagree": 0}, "on_each_pair's_order": {"agree": 5, "disagree": 0, "too_close_to_tell": 1}, "mean_difference": 0.045, "mean_absolute_difference_as_percent_of_the_mean_size": 0.7, "mean_absolute_difference_in_changes_between_members_as_percent_of_their_mean_size": 2.9}, "r²SCAN-D4 against ωB97M-V": {"on_each_member's_sign": {"agree": 4, "disagree": 0}, "on_each_pair's_order": {"agree": 5, "disagree": 0, "too_close_to_tell": 1}, "mean_difference": 0.0975, "mean_absolute_difference_as_percent_of_the_mean_size": 1.5, "mean_absolute_difference_in_changes_between_members_as_percent_of_their_mean_size": 3.1}, "B2GP-PLYP-D3(BJ) against ωB97M-V": {"on_each_member's_sign": {"agree": 4, "disagree": 0}, "on_each_pair's_order": {"agree": 5, "disagree": 0, "too_close_to_tell": 1}, "mean_difference": -0.035, "mean_absolute_difference_as_percent_of_the_mean_size": 0.5, "mean_absolute_difference_in_changes_between_members_as_percent_of_their_mean_size": 2.9}, "CCSD(T) against ωB97M-V": {"on_each_member's_sign": {"agree": 4, "disagree": 0}, "on_each_pair's_order": {"agree": 5, "disagree": 0, "too_close_to_tell": 1}, "mean_difference": -0.0125, "mean_absolute_difference_as_percent_of_the_mean_size": 0.3, "mean_absolute_difference_in_changes_between_members_as_percent_of_their_mean_size": 3.1}}}, {"quantity": "the adiabatic ionisation energy, in eV", "methods_and_checks": ["Single points in PySCF, in a triple-zeta basis with diffuse functions (quadruple zeta for CCSD(T)), on ωB97X-D3(BJ) structures, with a shared spin–orbit shift and, unless the value is vertical, zero-point energy. A member may never have been made. Each ion has the lowest form that any start reached. Other isomers weren't searched for, and may lie lower. The check that follows covers only the members that are marked as within it. On 23 measured adiabatic ionisation energies of transition metals' compounds (small oxides, carbonyls, Cp compounds and three monofluorides), ωB97M-V is off by a mean of 0.22 eV (2.9%), which passes the limit of 5% that was set beforehand, as do its trends."], "members": [{"member": "HfF2(NMe2) (X = F)", "ωB97M-V": 6.81, "PBE0-D3(BJ)": 6.84, "r²SCAN-D4": 6.87, "B2GP-PLYP-D3(BJ)": 6.81, "CCSD(T)": 6.83}, {"member": "HfCl2(NMe2) (X = Cl)", "ωB97M-V": 6.8, "PBE0-D3(BJ)": 6.8, "r²SCAN-D4": 6.83, "B2GP-PLYP-D3(BJ)": 6.76, "CCSD(T)": 6.82}, {"member": "Hf(NH2)2(NMe2) (X = NH2, amido)", "ωB97M-V": 5.57, "PBE0-D3(BJ)": 5.59, "r²SCAN-D4": 5.64, "B2GP-PLYP-D3(BJ)": 5.55, "CCSD(T)": 5.64}, {"member": "Hf(NMe2)(OH)2 (X = OH, hydroxo)", "ωB97M-V": 5.93, "PBE0-D3(BJ)": 5.97, "r²SCAN-D4": 6.02, "B2GP-PLYP-D3(BJ)": 5.93, "CCSD(T)": 5.98}], "agreement": {"margin": 0.05, "all methods": {"on_each_member's_sign": {"agree": 4, "disagree": 0}, "on_each_pair's_order": {"agree": 5, "disagree": 0, "too_close_to_tell": 1}}, "PBE0-D3(BJ) against ωB97M-V": {"on_each_member's_sign": {"agree": 4, "disagree": 0}, "on_each_pair's_order": {"agree": 5, "disagree": 0, "too_close_to_tell": 1}, "mean_difference": 0.0225, "mean_absolute_difference_as_percent_of_the_mean_size": 0.4, "mean_absolute_difference_in_changes_between_members_as_percent_of_their_mean_size": 2.8}, "r²SCAN-D4 against ωB97M-V": {"on_each_member's_sign": {"agree": 4, "disagree": 0}, "on_each_pair's_order": {"agree": 5, "disagree": 0, "too_close_to_tell": 1}, "mean_difference": 0.0625, "mean_absolute_difference_as_percent_of_the_mean_size": 1.0, "mean_absolute_difference_in_changes_between_members_as_percent_of_their_mean_size": 4.1}, "B2GP-PLYP-D3(BJ) against ωB97M-V": {"on_each_member's_sign": {"agree": 4, "disagree": 0}, "on_each_pair's_order": {"agree": 5, "disagree": 0, "too_close_to_tell": 1}, "mean_difference": -0.015, "mean_absolute_difference_as_percent_of_the_mean_size": 0.2, "mean_absolute_difference_in_changes_between_members_as_percent_of_their_mean_size": 3.1}, "CCSD(T) against ωB97M-V": {"on_each_member's_sign": {"agree": 4, "disagree": 0}, "on_each_pair's_order": {"agree": 5, "disagree": 0, "too_close_to_tell": 1}, "mean_difference": 0.04, "mean_absolute_difference_as_percent_of_the_mean_size": 0.6, "mean_absolute_difference_in_changes_between_members_as_percent_of_their_mean_size": 3.9}}}, {"quantity": "the adiabatic electron affinity, in eV", "methods_and_checks": ["Single points in PySCF, in a triple-zeta basis with diffuse functions (quadruple zeta for CCSD(T)), on ωB97X-D3(BJ) structures, with a shared spin–orbit shift and, unless the value is vertical, zero-point energy. A member may never have been made. Each ion has the lowest form that any start reached. Other isomers weren't searched for, and may lie lower. The check that follows covers only the members that are marked as within it. On 36 measured adiabatic electron affinities of transition metals' compounds (mostly oxides and carbonyls, with only two halides), ωB97M-V is off by a mean of 0.20 eV (9.8%), which passes the limit of 12% that was set beforehand, as do its trends."], "members": [{"member": "HfF2(NMe2) (X = F)", "ωB97M-V": 0.73, "PBE0-D3(BJ)": 0.64, "r²SCAN-D4": 0.56, "B2GP-PLYP-D3(BJ)": 0.74, "CCSD(T)": 0.86}, {"member": "HfCl2(NMe2) (X = Cl)", "ωB97M-V": 0.85, "PBE0-D3(BJ)": 0.72, "r²SCAN-D4": 0.64, "B2GP-PLYP-D3(BJ)": 0.84, "CCSD(T)": 0.97}, {"member": "Hf(NH2)2(NMe2) (X = NH2, amido)", "ωB97M-V": 0.21, "PBE0-D3(BJ)": 0.15, "r²SCAN-D4": 0.1, "B2GP-PLYP-D3(BJ)": 0.3, "CCSD(T)": 0.41}, {"member": "Hf(NMe2)(OH)2 (X = OH, hydroxo)", "ωB97M-V": 0.34, "PBE0-D3(BJ)": 0.32, "r²SCAN-D4": 0.25, "B2GP-PLYP-D3(BJ)": 0.37, "CCSD(T)": 0.47}], "agreement": {"margin": 0.05, "all methods": {"on_each_member's_sign": {"agree": 4, "disagree": 0}, "on_each_pair's_order": {"agree": 6, "disagree": 0}}, "PBE0-D3(BJ) against ωB97M-V": {"on_each_member's_sign": {"agree": 4, "disagree": 0}, "on_each_pair's_order": {"agree": 6, "disagree": 0}, "mean_difference": -0.075, "mean_absolute_difference_as_percent_of_the_mean_size": 14.1, "mean_absolute_difference_in_changes_between_members_as_percent_of_their_mean_size": 15.6}, "r²SCAN-D4 against ωB97M-V": {"on_each_member's_sign": {"agree": 4, "disagree": 0}, "on_each_pair's_order": {"agree": 6, "disagree": 0}, "mean_difference": -0.145, "mean_absolute_difference_as_percent_of_the_mean_size": 27.2, "mean_absolute_difference_in_changes_between_members_as_percent_of_their_mean_size": 18.2}, "B2GP-PLYP-D3(BJ) against ωB97M-V": {"on_each_member's_sign": {"agree": 4, "disagree": 0}, "on_each_pair's_order": {"agree": 6, "disagree": 0}, "mean_difference": 0.03, "mean_absolute_difference_as_percent_of_the_mean_size": 6.6, "mean_absolute_difference_in_changes_between_members_as_percent_of_their_mean_size": 13.9}, "CCSD(T) against ωB97M-V": {"on_each_member's_sign": {"agree": 4, "disagree": 0}, "on_each_pair's_order": {"agree": 6, "disagree": 0}, "mean_difference": 0.145, "mean_absolute_difference_as_percent_of_the_mean_size": 27.2, "mean_absolute_difference_in_changes_between_members_as_percent_of_their_mean_size": 10.4}}}, {"quantity": "the peak of the total cross section for ionisation by electrons, in Å²", "methods_and_checks": ["The binary-encounter-Bethe (BEB) model, on PySCF's Hartree–Fock orbitals with its threshold moved to DFT's ionisation energy, or on G₀W₀'s levels from ωB97X-D3(BJ). Both have core potentials beyond Ne. On 1 measured peak cross section of a transition metal's compound, BEB on Hartree–Fock's levels is off by 0.30 Å² (2.0%), but that is too few to judge."], "members": [{"member": "HfF2(NMe2) (X = F)", "BEB on Hartree–Fock's levels": 13.1, "BEB on G₀W₀'s levels": 15.1}, {"member": "HfCl2(NMe2) (X = Cl)", "BEB on Hartree–Fock's levels": 17.8, "BEB on G₀W₀'s levels": 20.0}, {"member": "Hf(NH2)2(NMe2) (X = NH2, amido)", "BEB on Hartree–Fock's levels": 18.0, "BEB on G₀W₀'s levels": 20.5}, {"member": "Hf(NMe2)(OH)2 (X = OH, hydroxo)", "BEB on Hartree–Fock's levels": 16.0, "BEB on G₀W₀'s levels": 18.4}], "agreement": {"BEB on G₀W₀'s levels against BEB on Hartree–Fock's levels": {"on_each_member's_sign": {"agree": 4, "disagree": 0}, "on_each_pair's_order": {"agree": 6, "disagree": 0}, "mean_difference": 2.27, "mean_absolute_difference_as_percent_of_the_mean_size": 14.0, "mean_absolute_difference_in_changes_between_members_as_percent_of_their_mean_size": 10.3}}}, {"quantity": "the mean static electronic polarisability, in Å³", "methods_and_checks": ["ωB97M-V without its VV10 term, in PySCF, with all electrons in x2c-TZVPPall and diffuse functions. The polarisability is the electronic part alone, from the dipole in small static fields. The check that follows covers only the members that are marked as within it. On 16 measured polarisabilities (of hydrides, halides, three metallocenes and OsO4), ωB97M-V is off by a mean of 0.31 Å³ (3.6%), which passes the limit of 6% that was set beforehand, as do its trends."], "members": [{"member": "HfF2(NMe2) (X = F)", "ωB97M-V": 12.5}, {"member": "HfCl2(NMe2) (X = Cl)", "ωB97M-V": 16.3}, {"member": "Hf(NH2)2(NMe2) (X = NH2, amido)", "ωB97M-V": 16.4}, {"member": "Hf(NMe2)(OH)2 (X = OH, hydroxo)", "ωB97M-V": 14.5}]}]}